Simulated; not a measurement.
{"material": "amorphous SiO₂/largely crystalline HfO₂ with an oxide layer of 50% La and 50% Mg", "family": "dipole layers between amorphous silica and largely crystalline hafnia", "design": {"dopant": "La", "codopant": "Mg", "share": 50}, "added_cations_1e14_per_cm2": {"La": 3.63, "Mg": 3.63}, "method": "Learned potentials made this structure. NEP89 quenched the two films, and PET-MAD relaxed them, and then, with every mass set to 25 u, melted the middle of the stack at 5000 K, held it at 3200 K for 4.5 ps, cooled it to 1400 K in 9 ps and then to 100 K, and relaxed it. r²SCAN at 500 eV (PAW, Γ point, dipole correction) then relaxed it for up to 12 steps, towards 0.12 eV/Å. Atoms tagged 0 stayed where the potentials put them, and those tagged 2 moved as one body. The undoped stacks' and crystalline oxides' values were calculated beforehand in the DFT code, with the same PAW files. A threshold shift is the vacuum step of a blank, which is the same stack with a layer of HfO₂, less this stack's.", "check_against_measurements": "This method missed its check: for six elements, differences between mean shifts were 0.32 V off, where 0.25 was allowed and predicting no change gives 0.44. That supports a large change's direction, and not its size. The other quantities are unchecked.", "limits": "There is no silicon channel, gate metal or fixed charge, and the layer was put at the interface by hand. The potentials have no explicit long-range electrostatics. PET-MAD's energies favour large dipoles more than r²SCAN's do, so it probably exaggerates differences between layers. The slab's free faces can set its gap. The melt's height is fixed by an assumed volume for each oxide, which the added thickness mostly repeats.", "note": "This is one small glass. Its step scatters from glass to glass by 0.6 to 1.2 V, depending on the layer, so only the mean of many is a prediction. A state's shares are as the DFT code divides it among the atoms, and another division would give other shares.", "zero_of_the_shifts": "The blank only adds HfO₂ to HfO₂, which should shift nothing, yet its vacuum step lies 0.26 ± 0.05 V from that of the stack with no layer, for an unknown cause. So the zero of these shifts is unsure by about that much, and those from the blank were mostly more negative than the measured ones.", "threshold_shift_of_all_cells_V": {"mean": -0.512, "standard_error": 0.077, "cells": 128, "mean_from_the_stack_with_no_layer": -0.247}, "r2SCAN": {"vacuum_step_hafnia_less_silica_eV": -0.475, "slab_gap_eV": 4.457, "highest_filled_state_shares": {"Si": 0.0, "O": 0.95, "Hf": 0.05, "La": 0.0, "Mg": 0.0}, "lowest_empty_state_shares": {"Si": 0.12, "O": 0.62, "Hf": 0.1, "La": 0.11, "Mg": 0.05}, "threshold_shift_V": -0.998, "largest_force_left_eV_per_angstrom": 0.076, "dopants": {"La": {"effective_coordination_number": 5.32, "oxygen_bond_angstrom": 2.42, "share_of_its_oxygens_on_Si": 0.28, "share_of_its_oxygens_on_Hf": 0.72}, "Mg": {"effective_coordination_number": 4.23, "oxygen_bond_angstrom": 2.027, "share_of_its_oxygens_on_Si": 0.43, "share_of_its_oxygens_on_Hf": 0.57}}, "Si_O_Si_bridges": 44, "oxygens_on_one_Si": 8, "O_O_bonds": 0}, "structure_from_the_learned_potentials": {"cell_angstrom": [10.5, 10.5, 29.0], "elements": "Si Si O O O O O Si O O Si O O O Si O O O Si O O Si Si O O O O Si O O O O Si O Si O Si O Si O O O O O Si O Si Si Si O O Si Si O O O O O O Si O O O O O Si O Si Si O Si O O O O Hf O Hf Hf Hf O O O O O O Hf Hf Hf O O O Hf Hf Hf O O O O O Hf O O O O Hf Hf O O Hf O Hf O O O Hf Hf O O O Hf Hf O O Hf O Hf Hf O Hf O Hf O O O O O O O O O O O O O O O O La Mg Mg La O La O La Mg O O Mg O O", "tags": "000111010100000011001001000110110001111011011111100000000101101100010110222122122112112112122112112122221111222212121212121111222122111111112222111111111111111111", "positions_angstrom": [[7.484, 8.54, 6.39], [7.099, 0.85, 6.378], [1.597, 6.34, 6.047], [3.94, 2.758, 12.797], [5.312, 4.865, 12.26], [8.423, 10.145, 12.196], [4.735, 9.194, 9.056], [1.928, 9.228, 11.86], [6.748, 2.186, 5.512], [6.286, 2.679, 10.984], [2.865, 2.581, 6.515], [6.34, 3.605, 7.622], [8.898, 7.745, 6.436], [1.711, 3.65, 6.078], [1.023, 4.974, 6.689], [5.766, 0.5, 7.278], [2.842, 5.31, 12.585], [7.967, 4.323, 12.24], [5.43, 6.338, 6.153], [4.28, 2.982, 5.874], [8.951, 0.088, 19.411], [6.027, 9.98, 8.528], [9.657, 0.68, 8.208], [9.76, 1.832, 11.443], [5.428, 6.012, 7.768], [2.886, 7.628, 8.004], [1.308, 4.886, 8.291], [3.834, 4.174, 11.999], [1.324, 6.325, 10.618], [9.919, 5.189, 6.497], [6.534, 0.319, 9.823], [0.21, 5.802, 13.036], [6.574, 5.019, 8.405], [10.076, 2.051, 9.003], [5.82, 3.424, 6.081], [1.635, 2.484, 10.447], [5.593, 1.254, 10.734], [6.472, 2.518, 13.737], [1.487, 6.275, 12.258], [6.456, 7.503, 5.724], [4.105, 1.4, 10.128], [10.192, 4.392, 10.18], [7.07, 8.876, 7.938], [1.956, 7.786, 12.637], [6.632, 4.227, 11.406], [6.556, 4.99, 9.992], [8.556, 10.112, 13.926], [5.126, 1.753, 13.387], [9.608, 0.128, 11.184], [3.097, 2.569, 8.114], [2.08, 8.963, 5.918], [1.762, 10.338, 6.748], [2.645, 7.499, 6.4], [8.332, 1.097, 7.398], [2.472, 10.2, 8.192], [7.482, 9.965, 5.578], [10.321, 6.966, 8.448], [2.608, 8.888, 10.425], [4.007, 6.961, 5.71], [0.476, 5.687, 9.426], [2.716, 10.288, 12.761], [2.395, 1.121, 5.994], [9.381, 10.285, 9.576], [3.671, 3.952, 10.404], [0.201, 0.15, 7.078], [9.241, 6.435, 7.326], [7.943, 5.784, 8.018], [0.041, 2.793, 10.31], [3.154, 8.936, 8.926], [0.446, 9.836, 11.598], [3.078, 2.591, 9.714], [5.884, 4.93, 5.426], [5.622, 4.206, 21.558], [5.624, 7.706, 21.551], [8.15, 0.712, 21.752], [0.616, 7.513, 19.351], [8.147, 7.71, 21.749], [4.365, 0.706, 23.135], [5.674, 0.775, 19.382], [9.615, 4.208, 23.147], [2.895, 7.703, 21.742], [4.609, 5.795, 19.274], [1.728, 5.891, 19.823], [0.375, 0.719, 21.554], [6.569, 7.28, 12.964], [1.167, 4.141, 17.504], [4.367, 4.204, 23.141], [8.335, 6.326, 17.913], [2.724, 9.837, 18.205], [5.655, 2.458, 23.515], [6.369, 5.528, 15.09], [0.371, 4.206, 21.564], [9.616, 7.709, 23.136], [10.287, 8.535, 16.149], [0.415, 4.094, 19.316], [3.216, 2.452, 23.57], [1.41, 9.425, 19.863], [7.464, 4.537, 17.828], [0.407, 9.461, 23.498], [9.159, 10.112, 16.557], [1.784, 9.457, 22.031], [0.373, 7.705, 21.554], [2.899, 0.709, 21.745], [3.217, 9.454, 23.556], [9.776, 5.834, 19.199], [0.213, 0.941, 19.435], [6.017, 4.322, 19.29], [4.686, 8.434, 14.445], [8.466, 5.964, 23.569], [9.619, 0.71, 23.139], [5.626, 0.716, 21.556], [1.78, 2.456, 22.044], [9.29, 6.706, 16.162], [5.655, 9.457, 23.503], [1.6, 1.863, 15.0], [7.032, 5.958, 22.04], [2.554, 0.271, 14.701], [8.147, 4.209, 21.761], [6.381, 0.327, 17.491], [3.217, 5.959, 23.567], [5.57, 7.566, 19.445], [7.034, 9.461, 22.039], [1.518, 2.49, 19.988], [1.414, 9.136, 15.125], [7.98, 9.626, 18.083], [3.801, 0.747, 19.045], [4.364, 7.703, 23.13], [1.779, 5.953, 22.043], [8.468, 9.46, 23.567], [5.063, 6.464, 14.026], [0.406, 5.961, 23.515], [7.031, 2.46, 22.046], [4.0, 8.363, 18.657], [1.505, 7.89, 17.506], [6.559, 9.476, 19.869], [6.626, 2.455, 19.889], [7.066, 6.061, 19.896], [3.575, 6.216, 15.482], [9.765, 2.578, 18.672], [1.093, 0.499, 17.704], [8.468, 2.459, 23.574], [5.655, 5.958, 23.507], [0.407, 2.456, 23.518], [2.896, 4.205, 21.758], [4.932, 3.644, 17.755], [8.726, 3.697, 15.045], [9.226, 1.046, 14.221], [5.441, 0.566, 12.226], [10.301, 2.262, 16.201], [5.992, 9.138, 13.062], [5.485, 10.05, 15.757], [8.579, 6.126, 13.902], [9.481, 8.163, 18.283], [3.144, 5.25, 17.54], [4.547, 1.031, 14.692], [6.584, 3.408, 15.978], [3.02, 8.059, 15.644], [6.877, 7.785, 17.832], [7.016, 10.021, 14.445], [8.474, 2.669, 13.334], [3.553, 9.893, 16.365], [9.312, 8.702, 14.286]]}, "structure_after_r2SCAN": {"cell_angstrom": [10.5, 10.5, 29.0], "elements": "Si Si O O O O O Si O O Si O O O Si O O O Si O O Si Si O O O O Si O O O O Si O Si O Si O Si O O O O O Si O Si Si Si O O Si Si O O O O O O Si O O O O O Si O Si Si O Si O O O O Hf O Hf Hf Hf O O O O O O Hf Hf Hf O O O Hf Hf Hf O O O O O Hf O O O O Hf Hf O O Hf O Hf O O O Hf Hf O O O Hf Hf O O Hf O Hf Hf O Hf O Hf O O O O O O O O O O O O O O O O La Mg Mg La O La O La Mg O O Mg O O", "tags": "000111010100000011001001000110110001111011011111100000000101101100010110222122122112112112122112112122221111222212121212121111222122111111112222111111111111111111", "positions_angstrom": [[7.484, 8.54, 6.39], [7.099, 0.85, 6.378], [1.597, 6.34, 6.047], [4.003, 2.818, 12.748], [5.365, 4.918, 12.235], [8.446, 10.199, 12.184], [4.735, 9.194, 9.056], [1.956, 9.261, 11.852], [6.748, 2.186, 5.512], [6.362, 2.722, 10.931], [2.865, 2.581, 6.515], [6.34, 3.605, 7.622], [8.898, 7.745, 6.436], [1.711, 3.65, 6.078], [1.023, 4.974, 6.689], [5.766, 0.5, 7.278], [2.892, 5.363, 12.543], [8.026, 4.393, 12.204], [5.43, 6.338, 6.153], [4.28, 2.982, 5.874], [9.08, 0.273, 19.326], [6.027, 9.98, 8.528], [9.657, 0.68, 8.208], [9.798, 1.852, 11.427], [5.428, 6.012, 7.768], [2.886, 7.628, 8.004], [1.308, 4.886, 8.291], [3.888, 4.236, 11.962], [1.344, 6.346, 10.602], [9.919, 5.189, 6.497], [6.554, 0.328, 9.805], [0.262, 5.818, 13.019], [6.574, 5.019, 8.405], [10.076, 2.051, 9.003], [5.82, 3.424, 6.081], [1.662, 2.5, 10.426], [5.647, 1.3, 10.713], [6.534, 2.627, 13.692], [1.531, 6.307, 12.242], [6.456, 7.503, 5.724], [4.155, 1.442, 10.117], [10.207, 4.4, 10.164], [7.07, 8.876, 7.938], [1.987, 7.821, 12.631], [6.682, 4.267, 11.395], [6.564, 5.034, 9.984], [8.626, 10.22, 13.915], [5.201, 1.84, 13.356], [9.638, 0.158, 11.176], [3.097, 2.569, 8.114], [2.08, 8.963, 5.918], [1.762, 10.338, 6.748], [2.645, 7.499, 6.4], [8.332, 1.097, 7.398], [2.472, 10.2, 8.192], [7.482, 9.965, 5.578], [10.321, 6.966, 8.448], [2.61, 8.882, 10.416], [4.007, 6.961, 5.71], [0.486, 5.698, 9.426], [2.779, 10.341, 12.691], [2.395, 1.121, 5.994], [9.397, 10.286, 9.572], [3.702, 3.998, 10.369], [0.201, 0.15, 7.078], [9.241, 6.435, 7.326], [7.943, 5.784, 8.018], [0.068, 2.805, 10.295], [3.154, 8.936, 8.926], [0.472, 9.859, 11.586], [3.112, 2.618, 9.714], [5.884, 4.93, 5.426], [5.745, 4.406, 21.475], [5.748, 7.906, 21.469], [8.273, 0.913, 21.67], [0.713, 7.694, 19.278], [8.27, 7.911, 21.666], [4.489, 0.906, 23.053], [5.772, 0.975, 19.308], [9.738, 4.409, 23.064], [3.019, 7.903, 21.66], [4.738, 5.986, 19.211], [1.84, 6.082, 19.734], [0.498, 0.919, 21.471], [6.664, 7.347, 12.924], [1.274, 4.314, 17.433], [4.49, 4.404, 23.058], [8.422, 6.508, 17.882], [2.834, 10.018, 18.121], [5.779, 2.658, 23.432], [6.433, 5.618, 15.058], [0.494, 4.406, 21.482], [9.739, 7.909, 23.053], [10.368, 8.679, 16.097], [0.512, 4.271, 19.244], [3.339, 2.652, 23.487], [1.524, 9.619, 19.778], [7.576, 4.708, 17.765], [0.53, 9.661, 23.416], [9.245, 10.265, 16.475], [1.907, 9.657, 21.948], [0.497, 7.905, 21.471], [3.023, 0.909, 21.662], [3.34, 9.654, 23.474], [9.887, 6.013, 19.135], [0.341, 1.119, 19.358], [6.135, 4.511, 19.222], [4.778, 8.53, 14.38], [8.589, 6.164, 23.486], [9.742, 0.91, 23.056], [5.75, 0.916, 21.473], [1.903, 2.656, 21.961], [9.39, 6.838, 16.127], [5.778, 9.657, 23.42], [1.705, 2.001, 14.871], [7.155, 6.159, 21.958], [2.628, 0.389, 14.619], [8.27, 4.41, 21.678], [6.49, 0.54, 17.416], [3.34, 6.159, 23.484], [5.679, 7.772, 19.366], [7.157, 9.661, 21.956], [1.634, 2.685, 19.904], [1.472, 9.28, 15.038], [8.082, 9.82, 18.018], [3.908, 0.935, 18.941], [4.488, 7.904, 23.048], [1.902, 6.154, 21.96], [8.592, 9.66, 23.484], [5.147, 6.555, 13.984], [0.529, 6.161, 23.432], [7.155, 2.66, 21.963], [4.095, 8.541, 18.597], [1.591, 8.043, 17.434], [6.671, 9.675, 19.786], [6.739, 2.645, 19.809], [7.19, 6.27, 19.81], [3.638, 6.342, 15.407], [9.877, 2.759, 18.596], [1.194, 0.672, 17.61], [8.591, 2.659, 23.492], [5.778, 6.158, 23.425], [0.531, 2.656, 23.435], [3.019, 4.405, 21.675], [5.043, 3.81, 17.702], [8.804, 3.818, 15.004], [9.304, 1.157, 14.163], [5.516, 0.643, 12.214], [10.457, 2.476, 16.132], [6.116, 9.212, 13.022], [5.564, 10.155, 15.72], [8.635, 6.208, 13.904], [9.562, 8.339, 18.232], [3.243, 5.45, 17.499], [4.617, 1.133, 14.66], [6.688, 3.484, 15.972], [3.08, 8.185, 15.533], [6.966, 7.98, 17.745], [7.089, 10.122, 14.432], [8.542, 2.768, 13.309], [3.623, 10.001, 16.282], [9.385, 8.807, 14.251]]}, "run_times": ["melt and quench of 2 cells with the learned potential PET-MAD, 64 runs (162 atoms): 2,331 to 4,431 s each on 4 vCPUs (AMD EPYC, Intel Xeon).", "r²SCAN relaxation, 128 runs (162 atoms): 132 to 919 s each on 16 vCPUs (AMD EPYC, Intel Xeon).", "HSE06 single point, 4 runs (162 atoms): 407 to 680 s each on 16 vCPUs (AMD EPYC, Intel Xeon)."]}